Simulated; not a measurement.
{"formula": "Y2AgAu3Al4", "space_group": "P-4m2", "property": "Bader charges", "method": {"name": "r²SCAN, with Bader's analysis of the density", "program": "our DFT code", "known_error": "In our tests on over 100 crystals, our DFT code's and VASP's mean charges of an element differed by 0.01 e in the median, and by about 0.3 e at most, in perchlorates, where our DFT code's match a calculation with all the electrons."}, "notes": ["Sites are numbered by element in the order of the structure's list, and are given only where an element's atoms differ by 0.05 e or more.", "A Bader charge is not an oxidation state: in a salt it's usually smaller, and in an alloy it also counts how the atoms share the space.", "Our own script averages the atoms' charges, and gives any maximum of the density on a bond between two like atoms of a non-metal or metalloid to those atoms.", "Electrons between the atoms, as in an electride, count as an atom's unless the density has a maximum there.", "The values leave out spin–orbit coupling."], "values": {"mean_charges_e": {"Y": 1.76, "Ag": -1.23, "Au": -2.87, "Al": 1.58}, "charges_of_unlike_sites_e": {"Au1": -2.12, "Au2": -3.25, "Al1": 1.69, "Al2": 1.7, "Al3": 1.47}, "mean_basin_volumes_Å3": {"Y": 16.6, "Ag": 24.1, "Au": 33.9, "Al": 9.0}}, "structure": {"cell": {"a": 4.289, "c": 10.596}, "sites": [["Y", "2g", 0, 0.5, 0.2508], ["Ag", "1a", 0, 0, 0], ["Au", "1b", 0.5, 0.5, 0], ["Au", "2g", 0, 0.5, 0.6336], ["Al", "1c", 0.5, 0.5, 0.5], ["Al", "1d", 0, 0, 0.5], ["Al", "2g", 0, 0.5, 0.8659]], "relaxed_in": "r²SCAN", "starting_structure": "a calculated one from the Alexandria database"}, "ground_state": {"method": "r²SCAN", "program": "our DFT code", "energy_above_hull_meV_per_atom": 0, "magnetic_order": "none"}, "run_times": {"this_property": ["Our DFT code, r²SCAN single point with Bader charges (10 atoms, 432 k-points): 42 s on 4 vCPUs (AMD EPYC)."]}}